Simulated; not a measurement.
{"formula": "HfO2", "space_group": "P2_1/c", "property": "point defect", "of": {"defect": "Si on O's site", "site": ["O", "4e", 0.4302, 0.1667, 0.6556]}, "method": {"name": "HSE06 supercell at one k-point, with the atoms relaxed from where r²SCAN left them after a search in PBEsol, and corrected for its size", "program": "VASP 6.6.1, with our DFT code for the band gap and the permittivities, and pydefect 0.10.1 for the correction", "known_error": "This sort of defect wasn't checked systematically, but donors' levels deeper than 0.1 eV were 0.3 eV from measured ones on average, and anion vacancies' 0.5 eV; those tests had no relaxation in the hybrid. This method failed a later check on impurities of many sorts, though it would have passed without the cases in Ge. It missed 11 of 52 measured levels, and we allowed at most a fifth. With each missed one put at a band edge, it was off by 17% of the gap on average, and a guess of mid-gap by 24%. That leaves out 54 more, which it hadn't settled or hadn't been run for. Of the 33 in hosts other than Ge it missed 2, and was off by 9%, against that guess's 24%."}, "notes": ["The remaining notes are on the crystal's structure and ground state.", "The gap in r²SCAN is typically 20 to 30% too narrow, by our tests."], "caution": "Some of these results are doubtful; see the notes after them.", "values": {"stable_charges": null, "transition_levels": null}, "structure": {"cell": {"a": 5.115, "b": 5.181, "c": 5.296, "beta": 99.48}, "sites": [["Hf", "4e", 0.2238, 0.0419, 0.2918], ["O", "4e", 0.0519, 0.7424, 0.5216], ["O", "4e", 0.4302, 0.1667, 0.6556]], "relaxed_in": "r²SCAN", "starting_structure": "a measured one from the Crystallography Open Database"}, "ground_state": {"method": "r²SCAN", "program": "our DFT code", "energy_above_hull_meV_per_atom": 0, "magnetic_order": "none"}, "notes_on_the_results": {"notes": ["Charges from +4 to −2 were calculated, in a supercell of 72 atoms whose images lie 9.5 Å apart. There, at one mean-value k-point, away from Γ, VASP relaxed 105 defect structures with PBEsol, and then, with r²SCAN, the best at each charge that the defect held. A relaxation stops, often at its first step in the second functional, once it is predicted to gain under 4 meV more in the first or 8 meV in the second, and that gain is counted. One that runs out of steps may have up to 50 meV left. The size correction (after Kumagai and Oba) uses a static permittivity of 15 to 20 by axis. Each of two sites of O had its own search through the charges. The numbers here are for the site O2, on which the defect costs least in PBEsol at a charge of −2.", "The defect's levels aren't settled, since at a charge of +4 a run didn't finish or didn't settle. The study goes on without counting those runs of the defect, so none of the numbers below is settled.", "VASP then relaxed the perfect cell and seven of the defect's structures in HSE06, on the same lattice. The perfect cell's atoms moved by up to 0.01 Å, which gained 0.02 eV, and the defect's structures were given the same moves beforehand. The valence-band top is the perfect cell's highest level, moved by r²SCAN's step from its k-point to the true top. The gap of 5.72 eV is HSE06's by our DFT code on r²SCAN's structure, plus the 0.03 eV by which relaxing widened it at the cell's k-point. These values leave out spin–orbit coupling, which hardly changes the ground state's gap.", "As the Fermi level rises through the gap, the defect's charge goes from +4 to +2, then 0, then −2. (+4/+2) lies 3.32 eV above the valence-band top and 2.40 eV below the conduction-band bottom. It takes more than one electron at once (negative U), and there the charge +3 lies 0.42 eV higher. (+2/0) lies 4.30 eV above the valence-band top and 1.42 eV below the conduction-band bottom. It takes more than one electron at once (negative U), and there the charge +1 lies 0.22 eV higher. (0/−2) lies 4.57 eV above the valence-band top and 1.15 eV below the conduction-band bottom. It takes more than one electron at once (negative U), and there the charge −1 lies 0.29 eV higher.", "Counting from the valence-band top, the study from r²SCAN's energies, in HSE06's gap of 5.69 eV on r²SCAN's structure, has (+4/+2) at 3.24 eV; (+2/0) at 4.16 eV; (0/−2) at 4.47 eV.", "At a charge of −2, it has 5 Hf at 2.44 to 2.86 Å and 5 O at 2.70 to 2.95 Å, where O had 3 Hf at 2.04 to 2.13 Å and 2 O at 2.78 to 2.83 Å, and lies 1.3 Å off the site, and one O atom has moved 1.0 Å away from the defect's site. At a charge of 0, it has 1 O at 1.77 Å, where O had 3 Hf at 2.04 to 2.13 Å (of which 3 Hf are now 2.47 to 2.78 Å away), and lies 1.3 Å off the site. At a charge of +2, it has 2 O at 1.72 to 1.77 Å, where O had 3 Hf at 2.04 to 2.13 Å (of which 3 Hf are now 2.61 to 2.75 Å away), and lies 1.4 Å off the site. At a charge of +4, it has 3 O at 1.67 to 1.71 Å, where O had 3 Hf at 2.04 to 2.13 Å (of which 3 Hf are now 2.61 to 2.80 Å away), and lies 1.3 Å off the site.", "The defect's own relaxation in HSE06 gained 0.03 eV at +4, 0.02 eV at +3, 0.02 eV at +2, 0.02 eV at +1, 0.02 eV at 0, 0.02 eV at −1 and 0.01 eV at −2.", "At a charge of +2 the defect can capture a hole from the valence-band top, which frees 2.89 eV. Its luminescence isn't settled, since its levels aren't, so these numbers are only for information. The atoms then move, by 3.4 amu^½ Å in mass-weighted distance, and give 1.00 eV to phonons, so the emission peaks at 1.89 eV. Of that relaxation, 0.40 eV is the correction for the cell's size, mostly for the ions' polarisation beyond it. The motion and its forces are only those within the cell. By the forces that set off that motion, the phonons' mean energy is 65 meV, and so the Huang–Rhys factor is 15. That makes the band 0.60 eV wide at half its height in the cold, and 0.65 eV at 300 K. The two states' parabolas cross 0.89 eV up, which is the classical barrier to capture without light. Any error in HSE06's gap passes into these energies. This capture is at the level (+3/+2), 2.89 eV above the valence-band top and 2.82 eV below the conduction-band bottom. That isn't among the levels above, since the state at a charge of +3 misses being stable by 0.42 eV where it comes nearest. In that state, with one unpaired electron and 69% of the atoms' spin on one Si, three Hf and one O, it has 3 O at 1.68 to 2.04 Å, where O had 3 Hf at 2.04 to 2.13 Å (of which 3 Hf are now 2.73 to 2.88 Å away), and lies 1.6 Å off the site.", "At a charge of +4 at least one starting structure didn't settle, or rearranged the whole cell, and is left out.", "The levels on the other site are only for information, and are from r²SCAN's energies, counted from HSE06's valence-band top. On O1 it costs 0.32 eV more in mid-gap, and has (+4/+3) at 3.23 eV; (+3/+2) at 3.36 eV; (+2/−2) at 4.50 eV.", "No charge more positive than +4 was calculated, though it may reach one, so a level may be missing. Only the nearest neighbours are listed, so longer bonds may be left out. An element's sites are numbered in the order in which the structure lists them.", "No functional gave this defect settled charges or levels, so there are none to compare."]}, "run_times": {"this_property": ["Our DFT code, r²SCAN single point (12 atoms, 72 k-points): 15 s on 4 vCPUs (Intel Xeon).", "Our DFT code, HSE06 single point with band energies (12 atoms, 40 k-points, bands at 5 k-points): 63 s on 16 vCPUs (Intel Xeon).", "Our DFT code, r²SCAN single point with band energies (12 atoms, 126 k-points, bands at 4 k-points): 15 s on 4 vCPUs (Intel Xeon).", "Our DFT code, r²SCAN DFPT Γ-point phonons, permittivity and Born charges with their ground state (12 atoms, 72 k-points, further k-points of its own for the field's response): 29 s on 16 vCPUs (Intel Xeon).", "pydefect, finite-size charge corrections, 99 runs: 1 to 3 s each on 4 vCPUs (AMD EPYC), summing to 3.4 min.", "Its runs, timed or not, include those on the perfect crystal, and the semilocal search for the defect's structures."]}}